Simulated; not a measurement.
{"formula": "Mn2SnSe4", "space_group": "Pnma", "property": "Bader charges", "method": {"name": "r²SCAN+rVV10, with Bader's analysis of the density", "program": "our DFT code", "known_error": "In our tests on over 100 crystals, our DFT code's and VASP's mean charges of an element differed by 0.01 e in the median, and by about 0.3 e at most, in perchlorates, where our DFT code's match a calculation with all the electrons."}, "notes": ["A Bader charge is not an oxidation state: in a salt it's usually smaller, and in an alloy it also counts how the atoms share the space.", "Our own script averages the atoms' charges, and gives any maximum of the density on a bond between two like atoms of a non-metal or metalloid to those atoms.", "The values leave out spin–orbit coupling.", "The remaining notes are on the crystal's structure and ground state.", "Without a U, the gap in r²SCAN+rVV10 of a compound with moments on an open d shell can be several times too narrow.", "r²SCAN+rVV10 can choose the wrong magnetic order, or give one to a crystal that really has none."], "structure": {"cell": {"a": 13.452, "b": 7.789, "c": 6.496}, "sites": [["Mn", "4a", 0, 0, 0], ["Mn", "4c", 0.2309, 0.25, 0.5009], ["Sn", "4c", 0.4116, 0.25, 0.0801], ["Se", "4c", 0.081, 0.25, 0.244], ["Se", "4c", 0.4078, 0.25, 0.694], ["Se", "8d", 0.1701, 0.0019, 0.7626]], "relaxed_in": "r²SCAN+rVV10", "starting_structure": "a calculated one from the Materials Project"}, "values": {"mean_charges_e": {"Mn": 1.19, "Sn": 1.28, "Se": -0.91}, "mean_basin_volumes_Å3": {"Mn": 12.8, "Sn": 20.7, "Se": 31.0}}, "ground_state": {"method": "r²SCAN+rVV10", "program": "our DFT code", "energy_above_hull_meV_per_atom": 35, "magnetic_order": "antiferromagnetic"}, "run_times": {"this_property": ["Our DFT code, r²SCAN+rVV10 single point with Bader charges (28 atoms, 72 k-points, spin-polarised): 2.2 min on 16 vCPUs (AMD EPYC)."]}}